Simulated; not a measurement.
{"material": "C2/m Ni₃Sn₄(001) on P-6m2 TaN(10-10)", "family": "joints between two conductors", "design": {"substrate": "TaN P-6m2", "film": "Ni3Sn4", "fit": 1}, "method": "One abrupt interface between two stoichiometric slabs in vacuum, at 0 K, with the film strained to the substrate. Indices are on the axes of each space group's standard setting. Each crystal was relaxed beforehand in r²SCAN+rVV10 in VASP. The learned potential PET-MAD ranked its faces and endings, and with D3 chose the arrangement, and but for magnetic metals and some other magnets set the film's thinning and inner displacements and each slab's far face, which DFT holds as they are. r²SCAN+rVV10 in our DFT code (PAW, 480 eV, dipole correction) relaxed up to 6 Å on each side of the interface, and the same atoms of each slab alone, for up to three pairs of endings. The values are those of the pair with the highest work of separation less the cost of its two cuts, which is the potential's less what the bare slabs gain in DFT.", "check_against_measurements": {"summary": "The works were compared with published values for 30 pairs. The 6 pairs of solid elements, whose values rest on estimated surface energies, were 0.27 J/m² off (root mean square), but the 24 of a metal on a carbide, nitride or boride, mostly measured as liquid drops and then raised by 28% (the median by which the solid metals' calculated surface energies exceed their liquids' measured surface tensions), were 1.3 J/m² too high on average, and their differences hardly beat predicting none (1.15 against 1.26 J/m²). The work functions of 41 faces, nearly all of elements, were 0.31 eV off, and 0.11 eV too low on average. Works between other compounds, and the distance, are unchecked. About a fifth of the library was added after this comparison: most of its magnets, ordered alloys and semimetals, every crystal of over 24 atoms, and those with Pr, Nd or a noble gas.", "properties": {"work of separation": {"bar": "missed, with an error in a change of 1.18 J/m², against a bar of 0.45 and 1.44 for predicting no change", "least_change_taken_as_resolved": "1.45 J/m²"}, "contact potential": {"bar": "missed, with an error in a change of 0.41 eV, against a bar of 0.30 and 0.82 for predicting no change", "least_change_taken_as_resolved": "0.45 eV"}}}, "warnings": ["Nothing tests how far the two crystals would react in time, or whether this interface could be grown. Other faces, endings or oxygen contents can give very different values."], "substrate": {"formula": "TaN", "space_group": "P-6m2", "lattice_lengths_A": [2.931, 2.931, 2.881], "face": "(10-10)", "cells_in_the_ending": 1, "outer_planes_before_relaxing": "N, Ta at 0.8 Å, N at 2.5 Å", "on_the_relaxed_bare_face": "each element's outermost atom lies at a depth of 0.0 Å for N and 0.6 Å for Ta", "bare_work_function_eV": 5.42}, "film": {"formula": "Ni3Sn4", "space_group": "C2/m", "lattice_lengths_A": [12.135, 4.041, 5.201], "face": "(001)", "cells_in_the_ending": 1, "outer_planes_before_relaxing": "NiSn, Sn at 0.7 Å, Ni at 1.7 Å, Sn at 2.6 Å", "on_the_relaxed_bare_face": "each element's outermost atom lies at a depth of 0.0 Å for Sn and 0.0 Å for Ni", "note": "The lattice lengths are the unstrained crystal's, and the bare levels the strained film's.", "bare_work_function_eV": 4.39}, "fit": "1 cell of Ni₃Sn₄(001) on 3 of TaN(10-10), with [010] along [1-213], in 25.3 Å² and 51 atoms; the film is strained by +2.5% and +0.8% in the plane and −1.2% along its normal", "values": {"work_of_separation_J_per_m2": 1.97, "shortest_distance_across_A": 1.93, "contact_potential_eV": -1.03}, "standard_errors": {}, "definitions": {"work_of_separation_J_per_m2": "The energy to part the interface into two relaxed slabs, with the film still strained.", "shortest_distance_across_A": "The shortest distance between an atom of the substrate and one of the film.", "contact_potential_eV": "The film's work function less the substrate's, on the bare faces that join."}, "search": ["the learned potential PET-MAD, with D3's dispersion, relaxed 32 placings, and has a work of separation of 1.76 J/m² for this one", "TaN ends, before relaxing and in one cell of its face, in N, Ta at 0.8 Å, N at 2.5 Å", "Ni₃Sn₄ ends, before relaxing and in one cell of its face, in NiSn, Sn at 0.7 Å, Ni at 1.7 Å, Sn at 2.6 Å"], "other_endings": [], "bonding": "shortest distance across 1.93 Å (Ni–N, the film's atom first); contacts within 1.17 times their covalent radii and 0.7 Å of both atoms' shortest: Ni–N 3.9 per nm² at 1.93 Å, Sn–N 7.9 per nm² at 2.23–2.45 Å", "structure": {"cell_A": [[2.881, 2.93, 0.0], [-5.762, 2.93, 0.0], [0.0, 0.0, 40.32]], "symbols": "Ta N Ta N Ta N Ta N Ta N Ta N Ta N Ta N Ta N Ta N Ta N Ta N Ta N Ta N Ta N Ni Sn Sn Ni Sn Sn Ni Ni Sn Sn Ni Sn Sn Ni Ni Sn Sn Ni Sn Sn Ni", "substrate_atoms": 30, "positions_from_the_learned_potential_A": [[0.0, 0.0, 7.29], [-1.44, 4.4, 8.12], [-2.88, 4.4, 9.8], [-1.44, 2.93, 10.66], [-2.88, 5.86, 12.34], [-1.44, 4.4, 13.18], [-2.88, 4.4, 14.88], [-1.44, 2.93, 15.71], [-2.89, 2.94, 17.42], [-1.46, 4.41, 18.14], [0.0, 2.93, 7.29], [1.44, 1.47, 8.12], [0.0, 1.47, 9.8], [-4.32, 2.93, 10.66], [0.0, 2.93, 12.34], [1.44, 1.47, 13.18], [0.0, 1.47, 14.89], [-4.32, 2.93, 15.71], [-0.01, 0.02, 17.46], [-4.31, 4.38, 18.12], [-2.88, 2.93, 7.29], [-1.44, 1.47, 8.12], [-2.88, 1.47, 9.8], [1.44, 2.93, 10.66], [-2.88, 2.93, 12.34], [-1.44, 1.47, 13.18], [-2.88, 1.47, 14.88], [1.44, 2.93, 15.71], [0.01, 2.93, 17.44], [-1.45, 1.48, 18.11], [-2.61, 2.62, 32.97], [-0.06, 2.98, 33.03], [-2.3, 5.22, 32.6], [-1.05, 1.05, 31.58], [-2.73, 2.78, 30.54], [0.73, 2.17, 30.04], [-2.41, 5.37, 29.87], [-3.56, 3.63, 28.25], [-0.91, 3.86, 28.14], [-0.36, 0.34, 27.52], [-2.02, 2.03, 26.59], [-3.67, 3.71, 25.65], [-0.24, 3.12, 25.03], [-0.46, 0.43, 24.92], [1.26, 1.62, 23.33], [-1.87, 4.82, 23.21], [-1.26, 1.24, 22.56], [-2.98, 2.99, 21.62], [1.21, 1.68, 20.49], [-1.09, 4.0, 20.29], [-1.37, 1.35, 20.04]], "relaxed_positions_A": [[0.0, 0.0, 7.29], [-1.44, 4.4, 8.12], [-2.88, 4.4, 9.8], [-1.44, 2.93, 10.66], [-2.88, 5.86, 12.34], [-1.44, 4.4, 13.18], [-2.88, 4.39, 14.88], [-1.44, 2.93, 15.73], [-2.88, 2.93, 17.42], [-1.45, 4.4, 18.12], [0.0, 2.93, 7.29], [1.44, 1.47, 8.12], [0.0, 1.47, 9.8], [-4.32, 2.93, 10.66], [0.0, 2.93, 12.34], [1.44, 1.47, 13.18], [-0.0, 1.46, 14.88], [-4.32, 2.93, 15.73], [-0.01, 0.01, 17.44], [-4.31, 4.38, 18.1], [-2.88, 2.93, 7.29], [-1.44, 1.47, 8.12], [-2.88, 1.47, 9.8], [1.44, 2.93, 10.66], [-2.88, 2.93, 12.34], [-1.44, 1.47, 13.18], [-2.88, 1.46, 14.88], [1.44, 2.93, 15.73], [0.01, 2.92, 17.43], [-1.44, 1.47, 18.08], [-2.6, 2.64, 32.99], [-0.05, 3.0, 33.06], [-2.3, 5.24, 32.62], [-1.04, 1.07, 31.6], [-2.73, 2.8, 30.56], [0.73, 2.19, 30.06], [-2.4, 5.39, 29.89], [-3.56, 3.65, 28.28], [-0.9, 3.88, 28.17], [-0.36, 0.36, 27.55], [-2.01, 2.04, 26.61], [-3.66, 3.73, 25.67], [-0.24, 3.14, 25.05], [-0.46, 0.44, 24.94], [1.28, 1.62, 23.34], [-1.85, 4.82, 23.25], [-1.25, 1.25, 22.55], [-2.97, 3.01, 21.64], [1.21, 1.71, 20.52], [-1.11, 4.05, 20.29], [-1.39, 1.41, 20.0]], "largest_force_eV_per_A": 0.023}, "run_times": ["structure search with the learned potential PET-MAD and D3 (51 atoms): 129 s on 16 vCPUs (AMD EPYC).", "r²SCAN+rVV10 relaxation of a slab in our DFT code, 3 runs (21 to 51 atoms): 25 to 85 s each on 16 vCPUs (AMD EPYC).", "r²SCAN+rVV10 single point of a slab in our DFT code, 3 runs (21 to 51 atoms): 21 to 73 s each on 16 vCPUs (AMD EPYC)."]}